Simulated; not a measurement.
{"formula": "Cr3FeRh4", "space_group": "I4/mmm", "property": "plasma frequency and Fermi velocity", "method": {"name": "r²SCAN", "program": "The DFT code and BoltzTraP2 26.3.1", "known_error": "In our tests on 28 metals, its plasma frequencies missed the measured ones by 13% in the median and were mostly too high, most of all in the magnets Fe and FeSn, at 1.7 and 2.6 times the measured."}, "notes": ["BoltzTraP2 interpolated the bands from 1620 irreducible k-points. The sums over the Fermi surface are at 300 K, without spin–orbit coupling. The plasma frequency is Drude's, unscreened. All electrons are taken to have one mean free path λ, which isn't calculated. Correlations that make electrons heavier are left out.", "These are the figures of the magnetic order that is given, and can change much with that order.", "The remaining notes are on the crystal's structure and ground state.", "r²SCAN puts the magnetic metals Cr, Fe and Co too low in energy beside many of their compounds, so one that has been made can seem unstable, most of all where that element is among its competing phases.", "r²SCAN can give a metal moments that are too large, or that the real one lacks, and can choose the wrong order.", "r²SCAN's large moments on Cr made several metals' volumes over 5% too large in our tests."], "values": {"plasma_frequency_eV": 4.24, "rms_fermi_velocity_1e5_m_per_s": 3.13, "resistivity_times_mean_free_path_1e-16_ohm_m2": 9.62, "lowest_plasma_frequency_eV": 3.08, "highest_plasma_frequency_eV": 4.71, "resistivity_times_mean_free_path_along_best_axis_1e-16_ohm_m2": 7.98, "resistivity_times_mean_free_path_along_worst_axis_1e-16_ohm_m2": 16.4}, "structure": {"cell": {"a": 3.842, "c": 14.54}, "sites": [["Cr", "2a", 0, 0, 0], ["Cr", "4e", 0, 0, 0.2519], ["Fe", "2b", 0, 0, 0.5], ["Rh", "8g", 0, 0.5, 0.1231]], "relaxed_in": "r²SCAN", "starting_structure": "a calculated one from the Alexandria database"}, "ground_state": {"method": "r²SCAN", "program": "dft", "energy_above_hull_meV_per_atom": 7, "magnetic_order": "antiferromagnetic"}, "notes_on_the_results": {"notes": ["The plasma frequency is 4.71 eV in the ab plane and 3.08 along c, with a root mean square of 4.24. On their own k-mesh, these sums have 0.94 states per eV and atom at the Fermi level.", "The resistivity times λ is 7.98 × 10⁻¹⁶ Ω m² in the ab plane and 16.4 along c, with a harmonic mean of 9.62."]}, "run_times": {"this_property": ["r²SCAN single point with band energies, 14 runs (16 atoms, 392 k-points, spin-polarised): from 24 s (bands at 110 k-points) to 81 s (bands at 320 k-points) on 16 vCPUs (AMD EPYC), summing to 12 min.", "BoltzTraP2, band interpolation and Boltzmann transport, 5 runs (16 atoms, 38 bands): from 7 s (45 irreducible k-points) to 35 s (1,620 irreducible k-points) on 4 vCPUs (AMD EPYC), summing to 73 s.", "Together these used 3.4 vCPU-hours."]}}